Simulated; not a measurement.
{"formula": "CaHI2", "space_group": "C2/m", "property": "electric field gradients and quadrupole couplings", "method": {"name": "r²SCAN+rVV10", "program": "dft", "known_error": "In our tests on 74 crystals, 83 quadrupole couplings of various elements lay typically 10% from the measured ones, and within 25% four times in five, though small ones can be far off."}, "notes": ["The gradients are for atoms at rest. Vzz is the tensor's principal value of largest size. A coupling is the size of eQVzz/h, for the isotope's tabulated quadrupole moment Q (Stone, IAEA, INDC(NDS)-0833, 2021). A site's number counts its element's sites in the structure's order.", "Spin–orbit coupling is left out, which can move the gradients at and beside I. In our tests it moved some heavy elements' by next to nothing, and Bi's in Bi₂Se₃ by over half.", "Our tests had no ²H.", "The remaining notes are on the crystal's structure and ground state.", "The gap of a halide in r²SCAN+rVV10 is typically 25 to 35% too narrow, by our tests.", "With spin–orbit coupling a gap in r²SCAN+rVV10 is usually too narrow, so it needn't be nearer the real one than the gap without."], "caution": "The crystal's structure or ground state is in some doubt; see the notes after the results.", "structure": {"cell": {"a": 16.951, "b": 4.508, "c": 7.828, "beta": 116.6}, "sites": [["Ca", "4i", 0.2448, 1, 0.2453], ["H", "4i", 0.0011, 1, 0.9537], ["I", "4i", 0.1361, 1, 0.7973], ["I", "4i", 0.3665, 1, 0.6868]], "relaxed_in": "r²SCAN+rVV10", "starting_structure": "a calculated one from the Alexandria database"}, "values": {"sites": {"Ca": {"Vzz_1e21_V_per_m2": 0.34, "asymmetry": 0.11, "isotope": "43Ca", "quadrupole_coupling_size_MHz": 0.338, "highest_NQR_line_MHz": 0.072}, "H": {"Vzz_1e21_V_per_m2": 3.24, "asymmetry": 0.01, "isotope": "2H", "quadrupole_coupling_size_MHz": 0.224, "highest_NQR_line_MHz": 0.168}, "I1": {"Vzz_1e21_V_per_m2": -1.95, "asymmetry": 0.37, "Vzz_axis": "at 45° to the line to its nearest atom, an H", "isotope": "127I", "quadrupole_coupling_size_MHz": 32.4, "highest_NQR_line_MHz": 9.47}, "I2": {"Vzz_1e21_V_per_m2": -3.1, "asymmetry": 0.39, "Vzz_axis": "at 43° to its shortest bond (to Ca)", "isotope": "127I", "quadrupole_coupling_size_MHz": 51.5, "highest_NQR_line_MHz": 15.0}}}, "ground_state": {"method": "r²SCAN+rVV10", "program": "dft", "energy_above_hull_meV_per_atom": 20, "magnetic_order": "none"}, "notes_on_the_results": {"notes": ["By Löwdin's projections, I1's p orbital along the axis of Vzz holds 1.82 electrons, and the two across it 1.81 each on average; I2's p orbital along the axis of Vzz holds 1.82 electrons, and the two across it 1.80 each on average. These counts move charge from anions to cations, so they compare only between sites with like neighbours, and to about 0.03 electron. In our tests an imbalance of under 0.2 electron followed the gradient poorly.", "The remaining notes are on the crystal's structure and ground state.", "The crystal's relaxation moved far from the starting structure.", "The crystal's relaxation began in space group P-1 with 8 atoms in the primitive cell, and ended within 0.03 Å of the higher symmetry of space group C2/m."]}, "run_times": {"this_property": ["r²SCAN+rVV10 single point with electric field gradients (8 atoms, 160 k-points): 9 s on 16 vCPUs (Intel Xeon).", "r²SCAN+rVV10 single point (8 atoms, 160 k-points): 17 s on 16 vCPUs (Intel Xeon).", "Together these used 6.9 vCPU-minutes."]}}